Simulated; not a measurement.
{"formula": "Ga2S3", "space_group": "Imm2", "property": "Seebeck coefficient against doping and temperature", "of": {"carriers": "holes"}, "method": {"name": "Boltzmann equation at a constant relaxation time, on r²SCAN's bands with spin–orbit coupling", "program": "The DFT code and BoltzTraP2 26.3.1", "known_error": "In our only tests with gaps over 1 eV in r²SCAN, on three oxides and TiCoSb, whose gaps reach 2.2 eV, it fell short of all 14 measured coefficients, typically by a third."}, "notes": ["BoltzTraP2 interpolated the bands from 181 k-points that symmetry leaves distinct, and misses further points near the edges by about 1 meV.", "Each mass is that of one parabolic band with as many holes and the same conductivity or Seebeck coefficient.", "While one sign of carrier conducts, the coefficient depends on how the relaxation time changes with energy, and not on its length. The second set of values has scattering in proportion to the density of states, which in doped crystals missed measurements by more, nearly always falling short, and sometimes had the wrong sign.", "The highest power factor is sought among the dopings of 10¹⁷ to 10²¹ per cm³ that give the coefficient the carriers' own sign, and leave the Fermi level within 0.5 eV of the gap.", "Doping only moves the Fermi level in the static crystal's bands, which is crude at 10²¹ per cm³. Phonon drag and polarons are left out, and whether the crystal can be so doped or so heated isn't calculated.", "The remaining notes are on the crystal's structure and ground state.", "The gap in r²SCAN is typically 20 to 30% too narrow, by our tests."], "caution": "Some of these results are doubtful; see the notes after them.", "values": {"net_doping_per_cm3": [1e+18, 1e+19, 1e+20, 1e+21], "seebeck_coefficient_microvolt_per_K": {"300 K": [577, 380, 194, 64], "600 K": [674, 476, 282, 110], "900 K": [722, 524, 327, 139]}, "seebeck_coefficient_with_scattering_by_density_of_states_microvolt_per_K": {"300 K": [516, 320, 140, 31], "600 K": [613, 416, 224, 84], "900 K": [677, 480, 286, 126]}, "seebeck_coefficient_by_axis_microvolt_per_K": {"a": {"300 K": [580, 383, 198, 69], "600 K": [681, 483, 289, 117], "900 K": [729, 531, 334, 146]}, "b": {"300 K": [553, 356, 166, 14], "600 K": [621, 423, 226, 37], "900 K": [655, 457, 258, 59]}, "c": {"300 K": [569, 372, 184, 31], "600 K": [643, 444, 248, 52], "900 K": [672, 474, 276, 71]}}, "conductivity_over_relaxation_time_1e18_per_ohm_m_s": {"300 K": [0.026, 0.26, 2.6, 23], "600 K": [0.024, 0.24, 2.4, 22], "900 K": [0.022, 0.22, 2.2, 20]}, "conductivity_over_relaxation_time_by_axis_1e18_per_ohm_m_s": {"a": {"300 K": [0.064, 0.64, 6.4, 62], "600 K": [0.062, 0.62, 6.2, 59], "900 K": [0.059, 0.59, 5.9, 56]}, "b": {"300 K": [0.0066, 0.065, 0.61, 2.8], "600 K": [0.0045, 0.045, 0.42, 2.2], "900 K": [0.0032, 0.031, 0.3, 1.8]}, "c": {"300 K": [0.0076, 0.076, 0.74, 5.2], "600 K": [0.0062, 0.062, 0.6, 4.0], "900 K": [0.0047, 0.047, 0.45, 3.1]}}, "fermi_level_below_the_valence_band_top_eV": {"300 K": [-0.11, -0.05, 0.03, 0.17], "600 K": [-0.27, -0.15, -0.03, 0.15], "900 K": [-0.46, -0.28, -0.1, 0.13]}, "conductivity_mass_in_electron_masses": {"300 K": [1.1, 1.1, 1.1, 1.2], "600 K": [1.2, 1.2, 1.2, 1.3], "900 K": [1.3, 1.3, 1.3, 1.4]}, "seebeck_mass_in_electron_masses": {"300 K": [1.9, 1.9, 2.0, 2.2], "600 K": [2.0, 2.0, 2.0, 2.0], "900 K": [2.0, 2.0, 2.0, 1.8]}, "highest_power_factor_over_relaxation_time_1e10_W_per_m_K2_s": {"300 K": 11, "600 K": 29, "900 K": 41}, "doping_at_that_power_factor_per_cm3": {"300 K": 4e+20, "600 K": 6e+20, "900 K": 7e+20}, "seebeck_coefficient_at_that_power_factor_microvolt_per_K": {"300 K": 109, "600 K": 150, "900 K": 169}, "gap_of_these_bands_eV": 1.95}, "structure": {"cell": {"a": 3.677, "b": 11.139, "c": 5.365}, "sites": [["Ga", "4d", 0, 0.1592, 0], ["S", "2a", 0, 0, 0.2434], ["S", "4d", 0, 0.3337, 0.236]], "relaxed_in": "r²SCAN", "starting_structure": "a calculated one from the Alexandria database"}, "ground_state": {"method": "r²SCAN", "program": "dft", "energy_above_hull_meV_per_atom": 0, "magnetic_order": "none"}, "notes_on_the_results": {"notes": ["The bands have a gap of 1.95 eV, against a gap of 1.95 eV without spin–orbit coupling.", "Within 0.3 eV of their top, the valence bands have maxima at the zone-boundary point k = (0, 1, 0) (one valley). Here k is in the reciprocal axes of the conventional cell. Valleys with a barrier of under 15 meV between them count as one.", "The values without an axis are for grains of all orientations side by side. It can conduct under 5% as well along b as it does at best, so the coefficient there is of little use."]}, "run_times": {"this_property": ["r²SCAN+SOC single point with band energies, 2 runs (5 atoms, 72 k-points): 8 s (bands at 66 k-points) and 12 s (bands at 114 k-points) on 16 vCPUs (AMD EPYC).", "r²SCAN+SOC single point with band energies (5 atoms, 72 k-points, bands at 37 k-points): 16 s on 4 vCPUs (Intel Xeon).", "BoltzTraP2, band interpolation and Boltzmann transport (5 atoms, 12 bands, 181 irreducible k-points): 8 s on 4 vCPUs (Intel Xeon).", "BoltzTraP2, band interpolation and search for valleys (5 atoms, 12 bands, 181 irreducible k-points): 3 s on 4 vCPUs (Intel Xeon).", "Together these used 7.1 vCPU-minutes."]}}